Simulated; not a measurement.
{"film": "amorphous In–Ga oxide (In:Ga = 2:1)", "defect": "one added H", "method": "Plane-wave PAW DFT in VASP 6.6.1, with the potentials In_d, Ga_d_GW, Zn, O and H, at 450 eV, in a periodic amorphous cell of about 72 metal atoms, made self-consistent at the one k-point (¼, ¼, ¼). Each run begins with a rough one in PBEsol, which in a charged cell gives a BRMIX warning, as it starts from neutral atoms. Every run is a single point at a structure that r²SCAN relaxed in our DFT code, in a cell that a learned potential had quenched. A defect's structure is a minimum from a search about one site. It needn't be the lowest there, nor its charge the stable one. The cell has one defect for about 100 O, and a uniform background cancels any charge. Its O are matched to the perfect film's by the least movement, which also names any vacant site, and a distance from the defect is from the nearest of that site and its H. r²SCAN and LAK are meta-GGAs, and HSE06 is a screened hybrid. A shift is a core electron's binding energy, as XPS sees it, less its element's mean in the perfect cell. An initial-state shift has no hole, and is that of the depth of r²SCAN's 1s level, for the metals too. A shift with the hole comes from the cost in total energy of taking an electron from one atom's O 1s, In 3d, Ga 2p or Zn 2p shell and out of the cell, while the valence electrons relax, without spin, and the atoms and the other core electrons are held. That cost less the 1s level's depth is set against its mean over eight O, or two atoms of that metal, drawn at random from the perfect cell, and the difference is added to the initial-state shift. A defect's cell is aligned with the perfect one on the levels of the half of the atoms that lie furthest from the defect. The atoms described are any hydroxyl's O, the nearest metal to any H on metal and, where electrons are trapped, the nearby metal or pair of metals whose spheres gain most s electrons in r²SCAN. Beside an H, those must also match the metals that hold the electrons in our DFT code. If that leaves no O or no metal, the most changed one is added, which is that within 4 Å whose 1s level the defect moves most, up or down. In, Ga and Zn count as bonded to O within 2.65, 2.35 and 2.5 Å, and to H within 2.45, 2.2 and 2.25, and H to O within 1.3.", "film's_making": "The film is modelled by 8 cubic, periodic and stoichiometric cells of 180 atoms, with no surface and no hydrogen of their own. A learned potential cooled each from a melt, at 10 K/ps from 1,900 to 700 K, at no pressure. r²SCAN relaxed the cells to zero pressure, though a cube keeps a shear stress of about 1 GPa, and aged them: it put a vacancy (neutral, and +2) or a proton at each O, or a hydride beside each metal atom, relaxed, undid that and relaxed again, and kept any form that was over 0.04 eV lower with no O–O or metal–metal bond. A wider search can still find lower ones. A sputtered or ALD film isn't made so, and its structure may differ.", "known_errors": "An initial-state shift can have the wrong sign beside a defect: in our first 450 or so defects, r²SCAN's hole added 0.4 to 1.0 eV at a hydroxyl, and took 0.3 to 1.0 eV from a metal with trapped electrons, 0.2 ± 0.1 from a hydride's metal and 0.1 ± 0.2 from an O beside a vacancy. Beside a charged defect that was alone, with no free carriers, the shifts would be roughly 0.2 eV higher for each positive charge and lower for each negative one, which can be 100% of them, and that isn't added. The few drawn atoms leave the zero of the shifts with a hole unsure by about 0.04 eV, or 8% of a shift of 0.5 eV. In five defects' cells, a cutoff of 600 eV or four k-points moved r²SCAN's shifts by at most 0.01 eV, or 2% of their mean size. Between gases, such shifts were within about 5% of those of PySCF with all electrons, though each metal had only two or three gases. No larger cell was tried, and no second code has repeated a film.", "lab_check": "Against hydroxyls' measured O 1s shifts in eight crystalline hydroxides and oxyhydroxides, r²SCAN's were 14% (0.16 eV) off on average, mostly too small, which passes our bar of 25%. LAK's and HSE06's were 12% off. In amorphous InGaZnO₄, ZnGa₂O₄ and ZnAl₂O₄, seven separations of O 1s from a metal's line, less the same in that metal's own oxide, were 92% (0.23 eV) off in r²SCAN, which misses that bar, though the sources themselves scatter by 0.1 to 0.3 eV. The shifts of metal–metal bonds in GaSe and InSe had the right sign and were 33% too small, but are too few for a test. No shift at a vacancy or a hydride was checked.", "series": "XPS shifts: added H atoms in amorphous In–Ga oxide (In:Ga = 2:1)", "cell": {"name": "cell 7, site 137", "atoms_with_no_defect": "In48 Ga24 O108", "side_Å": 13.21, "film's_density_g/cm³": 6.44}, "charge": "−1", "hydrogen_is": "a hydroxyl", "atoms_within_4_Å_of_the_defect_or_described_below,_by_their_numbers_in_this_cell,_xyz_in_Å": "H 180: 0.00 0.00 0.00; O 136: -0.42 -0.77 0.42; O 77: 0.11 0.23 -1.86; In 20: -0.40 -1.93 -1.61; Ga 66: -1.27 1.40 -1.79; In 11: 0.25 -0.84 2.50; In 41: -2.61 -0.65 0.41; O 170: -2.39 1.28 -0.35; O 140: 1.69 0.66 2.21; O 126: 2.95 0.28 -0.63; O 152: -1.81 -0.05 2.56; O 137: 1.57 -2.31 1.56; In 22: 1.99 0.99 -2.47; In 27: 3.09 -0.68 1.31; O 100: 1.64 -2.48 -1.86; O 151: -0.50 3.11 -1.73; O 97: -2.99 -1.17 -1.68; Ga 51: -1.29 -3.88 -0.06", "about_this_form": ["Its H is bonded as at charge +1, and metals nearby trap the two further electrons. Except in Ga-rich films with no In, such forms nearly always lie over their site's form at +1 in HSE06, even with the Fermi level at the conduction edge."], "atoms": [{"line": "O 1s of atom 136", "is": "a hydroxyl's O", "neighbours_(and_how_many_O_each_metal_has)": "In at 2.19 Å (6 O), In at 2.20 Å (6 O), In at 2.34 Å (4 O); H at 0.974 Å", "from_the_defect_Å": 0.97, "in_the_perfect_film": "Ga at 1.84 Å (4 O), In at 2.05 Å (4 O), In at 2.13 Å (6 O)", "moved_from_there_Å": 1.4, "initial-state_shift_in_r²SCAN_eV": 0.38, "of_which_the_change_from_the_perfect_film_eV": 0.02, "shift_with_the_hole_eV": {"r²SCAN": 0.99, "LAK": 1.08, "HSE06": 0.96}}, {"line": "Ga 2p of atom 51", "is": "a metal with a share of the trapped electrons", "neighbours": "O at 1.86, 1.87 and 1.99 Å; nearest metal In at 2.64 Å", "from_the_defect_Å": 4.09, "in_the_perfect_film": "O at 1.82, 1.82, 1.84 and 1.92 Å; nearest metal In at 3.14 Å", "moved_from_there_Å": 0.33, "s_electrons_gained_in_r²SCAN": 0.12, "initial-state_shift_in_r²SCAN_eV": -0.31, "of_which_the_change_from_the_perfect_film_eV": -0.13, "shift_with_the_hole_eV": {"r²SCAN": -0.87, "LAK": -0.93, "HSE06": -0.91}}, {"line": "In 3d of atom 20", "is": "a metal with a share of the trapped electrons", "neighbours": "O at 2.11, 2.13, 2.24 and 2.34 Å; nearest metal Ga at 2.64 Å", "from_the_defect_Å": 2.55, "in_the_perfect_film": "O at 2.04, 2.05, 2.05 and 2.08 Å; nearest metal Ga at 3.08 Å", "moved_from_there_Å": 0.51, "s_electrons_gained_in_r²SCAN": 0.07, "initial-state_shift_in_r²SCAN_eV": 0.01, "of_which_the_change_from_the_perfect_film_eV": -0.15, "shift_with_the_hole_eV": {"r²SCAN": -0.44, "LAK": -0.46, "HSE06": -0.51}}], "other_atoms_within_4_Å": {"columns": "the atom (and its neighbours), its distance from the defect in Å, its initial-state shift in r²SCAN, and the change in that from the perfect film, in eV", "rows": ["O 77 (In2Ga) 1.87 -0.03 -0.37", "Ga 66 (4 O) 2.60 -0.07 -0.13", "In 11 (6 O, was 5 O) 2.65 -0.17 -0.33", "In 41 (6 O) 2.73 -0.06 0.15", "O 170 (InGa2) 2.74 0.38 -0.13", "O 140 (In2Ga) 2.86 -0.62 -0.13", "O 126 (In3Ga) 3.03 0.08 0.03", "O 152 (In3Ga) 3.14 0.04 -0.43", "O 137 (In4) 3.20 -0.12 -0.21", "In 22 (6 O) 3.32 -0.02 -0.03", "In 27 (6 O) 3.42 -0.39 -0.03", "O 100 (In3) 3.51 -0.34 -0.24", "O 151 (In2Ga, was In3Ga) 3.60 0.18 -0.31", "O 97 (In3) 3.63 -0.56 0.16"]}, "initial-state_shifts_in_r²SCAN_of_the_cell's_107_O_other_than_a_hydroxyl's": {"mean_change_from_the_perfect_film_of_the_9_within_4_Å_eV": -0.18, "greatest_eV": {"here": 0.87, "at_the_same_sites_in_the_perfect_film": 0.89}, "number_over_+0.8_eV": {"here": 2, "at_the_same_sites_in_the_perfect_film": 3}}, "rough_addition_to_the_shifts_beside_the_defect_if_it_were_alone,_with_no_background_or_free_carriers,_as_a_point_charge_in_the_film's_calculated_static_permittivity_eV": -0.17, "mean_seconds_for_one_hole_on_16_vCPUs,_with_the_last_two_starting_from_r²SCAN's_orbitals": {"the start in PBEsol": 275, "r²SCAN": 450, "LAK": 643, "HSE06": 2471}, "run_times": ["r²SCAN ground state, with core levels and field gradients, in VASP, 2 runs (180 to 181 atoms): 565 to 745 s each on 16 vCPUs (AMD EPYC, Intel Xeon).", "single points with a core hole in r²SCAN, then LAK, then HSE06, in VASP, 3 runs (181 atoms): 3,529 to 4,116 s each on 16 vCPUs (AMD EPYC, Intel Xeon).", "LAK ground state, with core levels and field gradients, in VASP (181 atoms): 1,017 s on 16 vCPUs (AMD EPYC).", "HSE06 ground state, with core levels and field gradients, in VASP (181 atoms): 2,977 s on 16 vCPUs (Intel Xeon)."]}